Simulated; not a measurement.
{"material": "amorphous Zr₆₃N₁₆Si₁₅Ni₆", "family": "amorphous metals", "design": {"base": "Zr", "second": "Si", "second_percent": 15, "third": "Ni", "third_percent": 6, "fourth": "N", "fourth_percent": 16}, "nominal_atomic_percent": {"N": 16.0, "Ni": 6.0, "Si": 15.0, "Zr": 63.0}, "method": "One cell of this glass, which learned potentials quenched from the melt and DFT then relaxed. One cell's values scatter about the glass's. Where there is nitrogen, springs keep its atoms from pairing while a cell is hot, so a real melt might lose that nitrogen as gas. So fast a quench leaves more disorder than a real glass has, and the composition may really crystallise or unmix. VASP then calculated the cells in r²SCAN at one k-point, without spin. A cell counts as relaxed if no force is over 0.15 eV/Å. For the moduli, our DFT code relaxed the atoms of this cell further, to a tolerance of 0.01 eV/Å, in r²SCAN at one k-point, at VASP's volume and with spin treated as in VASP. No atom moved by more than 0.04 Å. Our DFT code then relaxed the atoms again under each of six strains, at ±1%. A cell gives no moduli if an atom then moves by over 0.15 Å. One k-point is coarse for a metal, so a finer mesh could move the moduli either way. The moduli are Voigt's averages, an upper bound. Neighbours are counted within the mean of their solid-angle shells (but within 0.4 Å of the sum of their covalent radii for a pair with N), and their means are over the atoms. The mean bond length averages each kind of bond's median. The formation energy is from the elements' crystals and molecules, whose runs had their own cutoff and k-meshes, with no correction.", "check_against_measurements": {"summary": "Against measurements on amorphous metals, this method's mean error, and its root-mean-square error in a change, were: density 3% high and 9% (31 cases); Young's modulus 9% low and 17% (58 cases, and 2 with no value). Over amorphous materials of all sorts, they were 1% high and 2% for 50 bond lengths, and 1% high and 13% for 53 coordination numbers. No formation energy or thermal conductivity was compared. Magnetisations were compared almost only for alloys rich in Fe, Co and Ni. The spins start parallel, so a dilute alloy can keep a moment here and really be no ferromagnet, as Co₄₅Y₅₅ did, with 0.12 T. Moduli for which DFT relaxed the atoms under strain, as here, weren't compared with measurements. In those that were, a learned potential proposed how the atoms shift, which relaxes them less fully, and so gives stiffer values. So this record's method is probably further below measured moduli, on average, than that comparison shows.", "properties": {"density": {"bar": "missed, with an error in a change of 9%, against a bar of 5.5% and 80% for predicting no change", "least_change_taken_as_resolved": "10%"}, "Young's modulus": {"bar": "unchecked", "least_change_taken_as_resolved": "22%"}}}, "atoms_in_the_cell": {"N": 16, "Ni": 6, "Si": 15, "Zr": 63}, "density_g_per_cm3": 6.226, "youngs_modulus_gpa": 119.493, "mean_coordination": 11.24, "mean_bond_length_angstrom": 2.942, "formation_energy_ev_per_atom": -0.798, "bulk_modulus_gpa": 124.255, "shear_modulus_gpa": 44.596, "failures": [], "structure_from_the_learned_potential": {"cubic_cell_side_angstrom": 12.174, "positions_angstrom": {"N": [[6.851, 7.148, 8.038], [0.452, 0.816, 10.185], [1.54, 3.883, 3.927], [0.534, 9.711, 0.83], [7.977, 0.967, 10.738], [9.609, 2.641, 1.926], [6.243, 1.532, 8.477], [10.846, 2.603, 4.911], [10.902, 6.513, 5.968], [0.254, 1.433, 7.077], [3.374, 8.675, 0.902], [10.882, 5.367, 3.447], [10.364, 11.246, 11.558], [4.044, 3.057, 2.758], [10.294, 8.506, 2.332], [10.803, 7.528, 8.742]], "Ni": [[3.032, 6.816, 10.16], [8.704, 8.183, 11.279], [1.805, 11.094, 4.072], [7.06, 11.668, 2.568], [0.614, 0.409, 2.233], [5.881, 10.593, 10.638]], "Si": [[0.221, 10.513, 5.589], [8.786, 4.316, 7.61], [7.76, 6.372, 4.674], [0.581, 4.82, 0.109], [6.467, 8.257, 11.448], [4.681, 12.014, 2.151], [3.624, 8.242, 8.422], [6.883, 4.104, 4.444], [4.37, 11.647, 12.025], [10.311, 3.744, 9.476], [5.706, 3.746, 11.365], [4.629, 1.124, 5.689], [3.482, 6.534, 5.288], [2.396, 10.517, 8.559], [1.11, 5.6, 9.944]], "Zr": [[4.481, 6.721, 0.466], [5.488, 6.659, 3.449], [10.092, 9.544, 9.44], [11.697, 3.367, 2.933], [8.851, 7.342, 6.923], [9.362, 10.56, 3.158], [5.79, 1.021, 10.496], [4.35, 2.666, 8.19], [7.088, 9.226, 8.858], [2.946, 8.047, 3.015], [7.166, 9.046, 4.323], [7.722, 5.537, 12.033], [9.634, 10.569, 6.305], [5.419, 9.543, 1.496], [11.17, 6.439, 1.67], [0.852, 1.951, 0.048], [8.956, 1.853, 3.869], [10.642, 9.333, 0.424], [10.456, 0.597, 1.328], [2.7, 0.526, 10.106], [6.987, 2.325, 6.571], [8.015, 0.055, 8.605], [11.697, 0.598, 4.645], [4.97, 11.516, 7.849], [3.729, 9.296, 10.925], [2.486, 4.662, 2.13], [5.441, 6.294, 9.636], [8.763, 4.688, 2.521], [7.743, 2.183, 0.602], [2.329, 9.019, 6.167], [7.708, 3.029, 9.638], [3.057, 4.159, 11.003], [11.474, 5.544, 7.825], [0.14, 9.343, 2.996], [3.943, 2.005, 0.757], [6.257, 5.306, 6.835], [2.226, 0.447, 6.567], [7.156, 11.763, 5.381], [0.896, 8.27, 9.261], [10.07, 7.464, 4.186], [5.852, 1.747, 3.411], [12.038, 11.713, 8.102], [10.925, 6.63, 10.828], [8.104, 7.879, 1.758], [2.378, 10.696, 1.377], [8.453, 6.274, 9.392], [0.685, 5.977, 4.685], [10.305, 3.614, 0.018], [8.141, 11.139, 11.752], [5.455, 8.163, 6.495], [9.921, 4.59, 5.273], [5.635, 4.262, 1.876], [10.296, 1.012, 10.473], [2.494, 1.589, 3.489], [10.248, 2.052, 7.128], [3.92, 3.826, 4.909], [0.669, 2.664, 9.014], [4.334, 10.784, 4.469], [0.389, 10.987, 11.165], [0.773, 3.181, 5.855], [11.607, 8.381, 6.766], [1.415, 7.751, 0.172], [2.648, 5.628, 7.665]]}}, "structure_relaxed_by_dft": {"cubic_cell_side_angstrom": 12.162, "positions_angstrom": {"N": [[6.779, 7.195, 7.993], [0.444, 0.802, 10.214], [1.6, 3.883, 3.948], [0.536, 9.669, 0.847], [7.973, 0.945, 10.72], [9.631, 2.58, 1.961], [6.189, 1.561, 8.459], [10.831, 2.578, 4.986], [10.893, 6.474, 5.95], [0.239, 1.448, 7.114], [3.396, 8.672, 0.919], [10.921, 5.354, 3.455], [10.363, 11.206, 11.551], [4.008, 3.044, 2.73], [10.275, 8.463, 2.324], [10.775, 7.498, 8.729]], "Ni": [[3.023, 6.78, 10.262], [8.715, 8.149, 11.349], [1.806, 11.089, 4.087], [7.281, 11.938, 2.269], [0.698, 0.404, 2.261], [5.913, 10.562, 10.596]], "Si": [[0.219, 10.535, 5.643], [8.718, 4.407, 7.611], [7.796, 6.313, 4.549], [0.578, 4.75, 0.023], [6.488, 8.197, 11.324], [4.915, 11.984, 2.059], [3.45, 8.126, 8.474], [6.826, 4.117, 4.415], [4.37, 11.616, 11.953], [10.205, 3.884, 9.551], [5.702, 3.707, 11.323], [4.565, 1.175, 5.652], [3.544, 6.586, 5.353], [2.444, 10.476, 8.532], [1.093, 5.627, 9.902]], "Zr": [[4.507, 6.725, 0.463], [5.489, 6.637, 3.447], [10.058, 9.508, 9.393], [11.714, 3.323, 3.004], [8.853, 7.289, 6.854], [9.223, 10.478, 3.097], [5.806, 1.012, 10.471], [4.282, 2.697, 8.244], [7.162, 9.321, 8.681], [2.977, 8.059, 3.034], [7.077, 8.956, 4.397], [7.831, 5.419, 11.957], [9.591, 10.544, 6.344], [5.509, 9.484, 1.477], [11.13, 6.335, 1.608], [0.87, 1.879, 0.093], [8.97, 1.806, 3.915], [10.627, 9.296, 0.431], [10.48, 0.536, 1.393], [2.672, 0.512, 10.044], [6.924, 2.374, 6.559], [8.059, 0.11, 8.56], [11.747, 0.608, 4.672], [5.034, 11.633, 7.803], [3.785, 9.253, 10.913], [2.464, 4.631, 2.048], [5.399, 6.221, 9.603], [8.776, 4.622, 2.502], [7.766, 2.108, 0.626], [2.309, 9.029, 6.166], [7.67, 3.033, 9.604], [3.023, 4.131, 10.994], [11.449, 5.517, 7.805], [0.109, 9.442, 3.02], [3.901, 1.973, 0.76], [6.189, 5.45, 6.723], [2.193, 0.511, 6.684], [7.089, 11.744, 5.33], [0.842, 8.319, 9.292], [10.091, 7.432, 4.168], [5.82, 1.805, 3.421], [12.021, 11.707, 8.138], [10.893, 6.603, 10.811], [8.095, 7.729, 1.782], [2.431, 10.703, 1.398], [8.42, 6.458, 9.364], [0.728, 5.957, 4.665], [10.347, 3.493, 0.077], [8.159, 11.107, 11.704], [5.279, 8.3, 6.649], [9.915, 4.566, 5.273], [5.616, 4.228, 1.824], [10.299, 0.994, 10.491], [2.461, 1.603, 3.553], [10.237, 2.118, 7.182], [3.861, 3.919, 4.841], [0.595, 2.728, 9.114], [4.294, 10.812, 4.413], [0.385, 10.962, 11.195], [0.774, 3.181, 5.903], [11.636, 8.343, 6.735], [1.43, 7.751, 0.213], [2.589, 5.602, 7.664]]}}, "run_times": ["tight r²SCAN relaxation in our DFT code, 6 runs (100 atoms): 36 to 119 s each on 16 vCPUs (AMD EPYC, Intel Xeon).", "r²SCAN relaxations in our DFT code at a strain of each sign, 23 runs (100 atoms): 64 to 164 s each on 16 vCPUs (AMD EPYC, Intel Xeon)."]}